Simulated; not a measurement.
{"formula": "LaOs2", "space_group": "P6_3/mmc", "property": "the formation energy and the cohesive energy", "method": {"name": "the RPA on formation and cohesion, starting from the crystal as relaxed in r²SCAN", "program": "VASP 6.6.1", "as_run": ["VASP calculated the energy by the RPA, with exact exchange, on r²SCAN's orbitals, for the structure that r²SCAN relaxed, and moved no atom."], "by_quantity": ["formation energy: RPA"], "in_general": "Exact exchange plus correlation in the random-phase approximation (RPA), on r²SCAN's orbitals, for the relaxed crystal, its elements and most free atoms, without vibrations. It takes metals and magnets. In our tests it missed 41 measured formation enthalpies by 0.05 eV per atom on average, and r²SCAN by 0.07. Twelve light insulators' cohesive energies were 0.1 to 0.4 eV per atom below the measurements in Goldzak et al. (2022). VASP gives the exchange and correlation energies. In a second check, our DFT code repeats them for the crystal and most elements, but no free atom. Our own scripts combine and extrapolate runs with several cutoffs, k-meshes, boxes and frozen cores.", "caveats": ["The error is judged from the changes with the k-mesh and from tests against a second program. It leaves out the RPA's own error.", "The RPA's orbitals, r²SCAN's and not PBEsol's, were chosen here partly because they matched measured energies and volumes slightly better, in tests that may have included this crystal."]}, "notes": ["VASP calculated the energy by the RPA, with exact exchange, on r²SCAN's orbitals, for the structure that r²SCAN relaxed, and moved no atom.", "The error is judged from the changes with the k-mesh and from tests against a second program. It leaves out the RPA's own error. Between two forms of one formula the elements cancel, which usually leaves an error of 0.01 to 0.025 eV per atom. The calculations went as far as 32 k-points for LaOs₂, with reduced cutoffs on the finest mesh."], "structure": {"cell": {"a": 5.341, "c": 9.314}, "sites": [["La", "4f", "1/3", "2/3", 0.0651], ["Os", "2a", 0, 0, 0], ["Os", "6h", 0.831, 0.662, 0.25]], "relaxed_in": "r²SCAN", "starting_structure": "a calculated one from the Materials Project"}, "values": {"formation_energy_by_the_RPA_in_eV_per_atom": 0.02, "cohesive_energy_by_the_RPA_in_eV_per_atom": null}, "notes_on_the_results": {"notes": ["Formation energy by the RPA: 0.02 ± 0.04 eV per atom, from double hcp La (space group P6_3/mmc) and hcp Os (space group P6_3/mmc), whose energies were found beforehand. Solid La and Os are as r²SCAN+rVV10 relaxed them.", "r²SCAN itself gives a formation energy of −0.060 eV per atom.", "There is no cohesive energy by the RPA, since this set-up has no energy for a free atom of La. r²SCAN itself gives a cohesive energy of 6.78 eV per atom."], "on_the_method": {"uncertainty_of_the_calculation": {"formation energy": "0.04 eV per atom"}}}, "run_times": {"this_calculation": ["Choice of k-meshes: 1 s on 4 vCPUs (AMD EPYC).", "VASP, r²SCAN ground state (12 atoms, 864 k-points): 6.7 min on 16 vCPUs (Intel Xeon).", "VASP, RPA@r²SCAN total energy with its ground state (12 atoms, 2×2×2 k-mesh, 400 eV cutoff, all bands, 267 eV response cutoff): 1.9 h on 32 vCPUs (AMD EPYC).", "VASP, RPA@r²SCAN total energy at reduced cutoffs with its ground state (12 atoms, 2×2×2 k-mesh, 320 eV cutoff, bands to 195 eV, 133 eV response cutoff): 16 min on 16 vCPUs (AMD EPYC).", "VASP, RPA@r²SCAN total energy at reduced cutoffs with its ground state, 2 runs (12 atoms, 320 eV cutoff, bands to 195 eV, 133 eV response cutoff): 23 min (18 k-points) and 35 min (32 k-points) on 32 vCPUs.", "Together these used 97 vCPU-hours."]}}